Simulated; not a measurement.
{"formula": "ZrV2", "space_group": "Fd-3m", "property": "sound speeds, the Debye temperature, and rough estimates of the thermal conductivity", "method": {"name": "Christoffel's equation for sound, starting from the crystal as relaxed in vdW-DF2", "program": "VASP 6.6.1", "run_in": "vdW-DF2", "by_quantity": ["Debye temperature, longitudinal speed of sound, transverse speed of sound: vdW-DF2, from the elastic constants"], "in_general": "The elastic constants, from strained cells in the ground state's own method, give the speeds and the Debye temperature. Cahill's model gives the conductivity of a glass, and Slack's formula a rough one for the crystal, with no scattering calculated and the anharmonicity guessed from Poisson's ratio. In our test on 51 measured crystals, with r²SCAN's elastic constants, Slack's was typically off by a factor of 2.6, either way. The ground state's own program gives the stresses. Our own scripts fit the elastic constants to them, and apply the published formulas."}, "structure": {"origin_choice": 2, "cell": {"a": 7.475}, "sites": [["Zr", "8a", 0.125, 0.125, 0.125], ["V", "16d", 0.5, 0.5, 0.5]], "relaxed_in": "vdW-DF2", "starting_structure": "a measured one from the Crystallography Open Database"}, "values": {"longitudinal_sound_speed_of_a_polycrystal_in_km/s": 4.78, "shear_sound_speed_of_a_polycrystal_in_km/s": 1.13, "Debye_mean_of_the_sound_speeds_in_km/s": 1.28, "highest_sound_speed_in_any_direction_in_km/s": 4.85, "lowest_sound_speed_in_any_direction_in_km/s": 1.01, "acoustic_impedance_of_a_polycrystal_in_MRayl": 29.4, "Debye_temperature_from_the_elastic_constants_in_K": 147, "least_lattice_thermal_conductivity_at_300_K_by_Cahill's_model_in_W/(m_K)": 0.53, "lattice_thermal_conductivity_at_300_K_by_Slack's_formula_in_W/(m_K)": null}, "notes_on_the_results": {"notes": ["Sound, from the elastic constants by VASP's vdW-DF2: in a polycrystal 4.78 km/s lengthwise and 1.13 in shear, from a bulk modulus of 130 GPa, a shear modulus of 7.8 GPa and a density of 6.14 g/cm³. Its acoustic impedance is 29.4 MRayl.", "The three waves' speeds in km/s are 4.85, 1.01 and 1.01 along a. Over all directions they range from 1.01 to 4.85.", "Debye temperature: 147 K, from a mean speed of 1.28 km/s, which is over the single crystal's directions and weights the slowest waves most.", "Cahill's model gives 0.53 W/(m K) at 300 K for the conductivity that its lattice would have as a glass, which is roughly the least that it could have.", "In vdW-DF2 it is a metal, whose electrons carry and scatter heat, so Slack's estimate is left out."]}, "run_times": {"this_calculation": ["The learned potential PET-OMat, finite-difference Hessian to precondition DFT's relaxation, 2 runs (6 atoms): 7 s each on 4 vCPUs (Intel Xeon).", "VASP, vdW-DF2 relaxation in a fixed cell for the elastic constants, 2 runs (6 atoms, 13×13×13 k-mesh, 3 steps): 11 to 13 min each on 16 vCPUs.", "Together these used 6.4 vCPU-hours."]}}